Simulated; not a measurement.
{"formula": "TaNiB3", "space_group": "Cmcm", "property": "plasma frequency and Fermi velocity", "method": {"name": "r²SCAN", "program": "The DFT code and BoltzTraP2 26.3.1", "known_error": "In our tests on 28 metals, its plasma frequencies missed the measured ones by 13% in the median and were mostly too high, most of all in the magnets Fe and FeSn, at 1.7 and 2.6 times the measured."}, "notes": ["BoltzTraP2 interpolated the bands from 1023 irreducible k-points. The sums over the Fermi surface are at 300 K, without spin–orbit coupling. The plasma frequency is Drude's, unscreened. All electrons are taken to have one mean free path λ, which isn't calculated. Correlations that make electrons heavier are left out."], "structure": {"cell": {"a": 3.221, "b": 17.875, "c": 3.044}, "sites": [["Ta", "4c", 0, 0.0758, 0.25], ["Ni", "4c", 0, 0.7943, 0.25], ["B", "4c", 0, 0.3721, 0.25], ["B", "4c", 0, 0.4749, 0.25], ["B", "4c", 0, 0.6789, 0.25]], "relaxed_in": "r²SCAN", "starting_structure": "a calculated one from the Open Quantum Materials Database"}, "values": {"plasma_frequency_eV": 3.78, "rms_fermi_velocity_1e5_m_per_s": 3.4, "resistivity_times_mean_free_path_1e-16_ohm_m2": 15.2, "lowest_plasma_frequency_eV": 3.5, "highest_plasma_frequency_eV": 3.99, "resistivity_times_mean_free_path_along_best_axis_1e-16_ohm_m2": 14.5, "resistivity_times_mean_free_path_along_worst_axis_1e-16_ohm_m2": 15.7}, "ground_state": {"method": "r²SCAN", "program": "dft", "energy_above_hull_meV_per_atom": 58, "magnetic_order": "none"}, "notes_on_the_results": {"notes": ["The plasma frequency is 3.99 eV along c, 3.83 along a and 3.50 along b, with a root mean square of 3.78. On their own k-mesh, these sums have 0.42 states per eV and atom at the Fermi level.", "The resistivity times λ is 14.5 × 10⁻¹⁶ Ω m² along a, 15.4 along c and 15.7 along b, with a harmonic mean of 15.2."]}, "run_times": {"this_property": ["r²SCAN single point with band energies (10 atoms, 528 k-points, bands at 160 k-points): 13 s on 4 vCPUs (AMD EPYC).", "r²SCAN single point with band energies, 4 runs (10 atoms, 528 k-points): from 8 s (bands at 398 k-points) to 11 s (bands at 1,023 k-points) on 16 vCPUs (AMD EPYC), summing to 35 s.", "BoltzTraP2, band interpolation and Boltzmann transport, 3 runs (10 atoms, 4 bands): from 6 s (160 irreducible k-points) to 12 s (1,023 irreducible k-points) on 4 vCPUs (AMD EPYC), summing to 25 s.", "Together these used 12 vCPU-minutes."]}}